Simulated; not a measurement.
{"formula": "Fe2Mo3O8", "space_group": "P6_3mc", "property": "relaxed structure and ground state", "method": {"name": "PBE0", "program": "dft", "in_general": "The crystal is relaxed with density functional theory in a plane-wave PAW code, using PBE0, a hybrid functional with a quarter of exact exchange, with spin. DFT starts from a learned potential's guess (PET-MAD or PET-OMat) where that lies near the starting structure, and from the starting structure too where the guess goes far. A few collinear magnetic orders are tried wherever a moment survives, and the relaxation keeps the starting symmetry unless such an order lowers it. All this is at 0 K, for perfectly ordered crystals, without zero-point energy, spin–orbit coupling, a Hubbard U or long-range dispersion forces. Here r²SCAN relaxes each crystal first and searches its magnetic orders. PBE0 then relaxes it again on a coarser k-mesh, and its energy is corrected to the usual mesh by the change that r²SCAN shows between the two. In HSE06, where we tested it, that leaves an error of about 2 meV per atom in an insulator, and up to 20 in a metal. Where both functionals give a crystal no moments and a gap of over 0.15 eV, and r²SCAN shows that the coarser mesh displaces its structure, that is corrected in the same way."}, "caution": "Some of these results are doubtful; see the notes after them.", "structure": {"cell": {"a": 5.743, "c": 10.137}, "sites": [["Fe", "2b", "1/3", "2/3", 0], ["Fe", "2b", "1/3", "2/3", 0.4414], ["Mo", "6c", 0.1449, 0.8551, 0.7033], ["O", "2a", 0, 0, 0.065], ["O", "2b", "1/3", "2/3", 0.8057], ["O", "6c", 0.166, 0.834, 0.3171], ["O", "6c", 0.4881, 0.5119, 0.5919]], "relaxed_in": "PBE0", "starting_structure": "a measured one from the Crystallography Open Database", "before_relaxation": {"space_group": "P6_3mc", "cell": {"a": 5.781, "c": 10.06}, "sites": [["Fe", "2b", "1/3", "2/3", 0], ["Fe", "2b", "1/3", "2/3", 0.4384], ["Mo", "6c", 0.146, 0.854, 0.7004], ["O", "2a", 0, 0, 0.0581], ["O", "2b", "1/3", "2/3", 0.8018], ["O", "6c", 0.1665, 0.8335, 0.3152], ["O", "6c", 0.4872, 0.5128, 0.5859]]}}, "values": {"volume_Å3_per_atom": 11.14, "density_g_per_cm3": 6.05, "formation_energy_eV_per_atom": -1.872, "band_gap_eV": 2.83, "least_direct_gap_eV": 2.86, "magnetic_order": "antiferromagnetic", "net_spin_moment_μB_per_formula_unit": 0.0, "largest_atomic_spin_moment_μB": 3.46}, "measured": ["Measured at an unlisted temperature: a = 5.781 Å and c = 10.060 Å (Kanazawa and Sasaki, Acta Crystallographica C, 1986; COD 9007714). The relaxed volume is 0.6% smaller. In the measured cell, the relaxed fractional coordinates put every atom within 0.04 Å of its measured place."], "notes_on_the_results": {"notes": ["Relaxed Fe₂Mo₃O₈: space group P6_3mc, 26 atoms in the primitive cell, 11.14 Å³ per atom, 6.05 g/cm³", "Neighbours: Fe1 has 4 O (1 at 1.97 and 3 at 2.01 Å) [FeO₄ tetrahedron, angles 100 to 118°]. Fe2 has 6 O (3 at 2.09 and 3 at 2.17 Å) [FeO₆ octahedron, angles 76 to 98°]. Mo has 6 O at 1.94 to 2.14 Å and 2 Mo at 2.50 Å [MoO₆ octahedron, uneven bonds, angles 78 to 101°]. O1 has 3 Mo at 2.01 Å. O2 has 1 Fe at 1.97 Å and 3 Mo at 2.14 Å. O3 has 2 Mo at 1.94 Å and 1 Fe at 2.09 Å. O4 has 2 Fe at 2.01 and 2.17 Å and 2 Mo at 2.07 Å. The shortest Fe–Mo distance is 3.25 Å and Fe–Fe 3.37 Å.", "DFT ends in this structure both from the starting structure and from a learned potential's guess. Those two relaxations were in r²SCAN, from whose result PBE0 went on.", "Formation energy: −1.872 eV per atom, from ferromagnetic bcc Fe (space group Im-3m), bcc Mo (space group Im-3m) and O₂ molecules.", "Magnetism: antiferromagnetic, with no net moment. Spins are opposed in all of the Fe1–Fe2 pairs at 3.37 Å and in none at 4.47 Å. The spins form alternating (100) layers, 1.7 to 3.3 Å apart. The moments within atomic spheres, whose radii are about 0.4 of each atom's shortest bond and so grow with it, are Fe1 ±3.32, Fe2 ±3.46, O2 ±0.03 μB. r²SCAN searched the magnetic orders from 21 collinear starts, and its best with opposed spins was then relaxed in PBE0, as were parallel spins. In PBE0 it lies 9.9 meV per Fe below them.", "This order shifts atoms by up to 0.05 Å, which is averaged out in the structure above. Before that averaging, Fe2 has 6 O at 2.07 to 2.19 Å; Fe1 has 4 O (1 at 1.97, 2 at 1.99 and 1 at 2.03 Å).", "r²SCAN had relaxed the crystal to 11.01 Å³ per atom.", "The first relaxation, in r²SCAN, ended with no gap, so PBE0 was also started from the starting structure. That start ended within 4 meV per atom of the first, which is too near to rank them on these k-meshes. The first one's result is given.", "Band gap (PBE0): 2.83 eV, indirect, from a point near k = (0.25, 0, 0.25) to L. The least direct gap is 2.86 eV, at a point near k = (0.25, 0, 0.25). On this structure r²SCAN's gap is 0.33 eV, from L to a point near k = (0.16, 0.16, 0.5), and its least direct gap is 0.37 eV. Here k is in the reciprocal axes of the conventional cell."]}, "run_times": {"this_calculation": ["r²SCAN single point, 23 runs (26 atoms, spin-polarised): from 43 s to 5.4 min (both of those: 75 k-points, light settings) on 4 vCPUs, summing to 34 min.", "r²SCAN single point, 8 runs (spin-polarised): from 70 s (26 atoms, 384 k-points) to 7.8 min (26 atoms, 405 k-points) on 16 vCPUs, summing to 22 min.", "r²SCAN relaxation, 4 runs (26 atoms, spin-polarised): from 1.7 min (196 k-points, 5 steps) to 7.7 min (144 k-points, 9 steps) on 16 vCPUs (AMD EPYC), summing to 16 min.", "r²SCAN relaxation, with its SCF unconverged (26 atoms, 75 k-points, spin-polarised, 1 step): 2.0 min on 16 vCPUs (AMD EPYC).", "r²SCAN single point, 10 runs (26 atoms, light settings): from 13 s (75 k-points) to 61 s (48 k-points, spin-polarised) on 4 vCPUs, summing to 5.5 min.", "r²SCAN single point, 45 runs (spin-polarised): from 10 s (26 atoms, 108 k-points, light settings) to 3.4 min (26 atoms, 320 k-points) on 16 vCPUs, summing to 49 min.", "r²SCAN relaxation, 20 runs (spin-polarised): from 32 s (52 atoms, 45 k-points, 2 steps) to 5.3 min (52 atoms, 45 k-points, 12 steps) on 16 vCPUs, summing to 34 min.", "r²SCAN+U single point (26 atoms, 48 k-points, spin-polarised): 5.5 min on 4 vCPUs (AMD EPYC).", "r²SCAN+U single point, 4 runs (26 atoms, 48 k-points, spin-polarised): 3.6 to 7.5 min each on 16 vCPUs (AMD EPYC), summing to 22 min.", "r²SCAN+U search for the lowest filling of the orbitals, 2 runs (26 atoms, 18 k-points, spin-polarised, light settings): 81 s to 17 min each on 4 vCPUs (AMD EPYC).", "r²SCAN+U single point, 10 runs (26 atoms): from 11 s (32 k-points, light settings) to 74 s (48 k-points, spin-polarised) on 4 vCPUs (AMD EPYC), summing to 7.8 min.", "r²SCAN+U single point, 8 runs (spin-polarised): from 12 s (26 atoms, 32 k-points, light settings) to 3.0 min (26 atoms, 196 k-points) on 16 vCPUs, summing to 9.3 min.", "r²SCAN+U single point, with its SCF unconverged, 2 runs (26 atoms, 48 k-points, spin-polarised): 6.8 to 11 min each on 4 vCPUs.", "PBE0 single point, 3 runs (spin-polarised): from 2.9 min (52 atoms, 12 k-points) to 4.9 min (26 atoms, 75 k-points) on 32 vCPUs, summing to 12 min.", "PBE0 single point (26 atoms, 32 k-points, spin-polarised): 5.5 min on 16 vCPUs (Intel Xeon).", "PBEsol+U single point, 9 runs (spin-polarised): from 12 s (26 atoms, 12 k-points) to 74 s (26 atoms, 18 k-points) on 4 vCPUs (AMD EPYC), summing to 4.6 min.", "PBEsol+U search for the lowest filling of the orbitals, 3 runs (26 atoms, spin-polarised, light settings): from 2.2 min (12 k-points) to 10 min (18 k-points) on 4 vCPUs (AMD EPYC), summing to 19 min.", "PBEsol+U search for the lowest filling of the orbitals (52 atoms, 4 k-points, spin-polarised, light settings): 19 min on 16 vCPUs (Intel Xeon).", "PBE0 single point, 3 runs (26 atoms, spin-polarised): from 3.9 min (48 k-points) to 27 min (75 k-points) on 32 vCPUs, summing to 57 min.", "PBE0 relaxation, 3 runs (spin-polarised): from 7.3 min (26 atoms, 75 k-points, 8 steps) to 9.9 min (52 atoms, 12 k-points, 8 steps) on 32 vCPUs (AMD EPYC), summing to 26 min.", "PBE0 single point, with its SCF unconverged, 4 runs (spin-polarised): from 2.8 min (26 atoms, 48 k-points) to 12 min (52 atoms, 12 k-points) on 32 vCPUs, summing to 30 min.", "PBEsol+U single point (26 atoms, 18 k-points, spin-polarised): 32 s on 4 vCPUs (AMD EPYC).", "PBE0 relaxation (26 atoms, 48 k-points, spin-polarised, 8 steps): 13 min on 32 vCPUs (AMD EPYC).", "r²SCAN single point with band energies, 2 runs (26 atoms, 320 k-points, spin-polarised): 4.3 min (bands at 27 k-points) and 5.8 min (bands at 114 k-points) on 16 vCPUs (Intel Xeon).", "PBE0 single point with band energies (26 atoms, 32 k-points, bands at 1 k-point, spin-polarised): 3.3 min on 16 vCPUs (AMD EPYC).", "Together these used 132 vCPU-hours."]}}